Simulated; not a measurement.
{"film": "amorphous InGaZnO₄ of low density (4.75 g/cm³)", "defect": "one H in an oxygen vacancy", "method": "Plane-wave PAW DFT in VASP 6.6.1, with the potentials In_d, Ga_d_GW, Zn, O and H, at 450 eV, in a periodic amorphous cell of about 72 metal atoms, made self-consistent at the one k-point (¼, ¼, ¼). Each run begins with a rough one in PBEsol, which in a charged cell gives a BRMIX warning, as it starts from neutral atoms. Every run is a single point at a structure that r²SCAN relaxed in our DFT code, in a cell that a learned potential had quenched. A defect's structure is a minimum from a search about one site. It needn't be the lowest there, nor its charge the stable one. The cell has one defect for about 100 O, and a uniform background cancels any charge. Its O are matched to the perfect film's by the least movement, which also names any vacant site, and a distance from the defect is from the nearest of that site and its H. r²SCAN and LAK are meta-GGAs, and HSE06 is a screened hybrid. A quadrupole coupling, as NMR sees it, is C_Q = eQV_zz/h, where V_zz is the largest principal value in size of the electric field gradient at the nucleus, with the atoms at rest and no spin. η is that tensor's asymmetry, from 0 to 1, and near 1 the sign of C_Q means little. Q is 2.85783 for ²H, −25.58 for ¹⁷O, 772 for ¹¹⁵In, 107 for ⁷¹Ga and 122 for ⁶⁷Zn, in mb (Pyykkö, Mol. Phys. 116, 1328, 2018), the last good to 8%. The cores are frozen, so their polarisation is left out. The atoms described are any H, any hydroxyl's O, the nearest metal to any H on metal and, where electrons are trapped, the nearby metal or pair of metals whose spheres gain most s electrons in r²SCAN. Beside an H, those must also match the metals that hold the electrons in our DFT code. If that leaves no O or no metal, the most changed one is added, which is that within 4 Å whose 1s level the defect moves most, up or down. In, Ga and Zn count as bonded to O within 2.65, 2.35 and 2.5 Å, and to H within 2.45, 2.2 and 2.25, and H to O within 1.3.", "film's_making": "The film is modelled by 8 cubic, periodic and stoichiometric cells of 168 atoms, with no surface and no hydrogen of their own. A learned potential cooled each from a melt, at 10 K/ps from 1,900 to 700 K, in a swollen box that it then released, which left it less dense, with wider voids. r²SCAN relaxed the cells to zero pressure, though a cube keeps a shear stress of about 1 GPa, and aged them: it put a vacancy (neutral, and +2) or a proton at each O, or a hydride beside each metal atom, relaxed, undid that and relaxed again, and kept any form that was over 0.04 eV lower with no O–O or metal–metal bond. A wider search can still find lower ones. A sputtered or ALD film isn't made so, and its structure may differ.", "known_errors": "Against PySCF's r²SCAN with all electrons in 11 small molecules, the gradients at In, Ga and Zn were on average 10 to 12% too small with the usual potentials, and 2 to 4% with semicore ones, which free the next s and p shells. With either they were about 4% too small at O, and 3% too large at H. In four cells of amorphous InGaZnO₄, semicore potentials raised In's by 10%, Ga's by 9% and Zn's by 4%. No value here is corrected for that. In five defects' cells with the usual potentials, a cutoff of 600 eV or four k-points moved an element's in r²SCAN by under 1% on average. No larger cell was tried, and no second code has repeated a film.", "lab_check": "Against seven measured couplings of Zn, Ga and O in crystalline oxides and hydroxides, r²SCAN's median miss was 20%, which misses our bar of 15%, LAK's 20% and HSE06's 18%. r²SCAN's were 20 to 26% too small at three Ga, 43% at the one Zn, and up to 17% too large at three O. With semicore potentials, which we tried afterwards, its median miss was 18%. We found none at In or H, or in a film.", "series": "Quadrupole couplings: single H atoms in oxygen vacancies in amorphous InGaZnO₄ of low density (4.75 g/cm³)", "cell": {"name": "cell 2, site 110", "atoms_with_no_defect": "In24 Ga24 Zn24 O96", "side_Å": 13.91, "film's_density_g/cm³": 4.75}, "charge": "+1", "hydrogen_is": "H on metal", "metals_about_the_vacant_site_in_the_perfect_film": "In2Ga", "atoms_within_4_Å_of_the_defect_or_described_below,_by_their_numbers_in_this_cell,_xyz_in_Å": "the vacant site: 0.58 0.52 -0.40; H 167: 0.00 0.00 0.00; Ga 40: 0.67 0.42 1.38; O 161: 1.03 0.06 -2.51; O 130: 2.16 1.48 0.92; In 14: -1.00 0.47 -2.05; In 15: 2.88 0.62 -0.90; O 86: -1.52 1.98 -0.71; O 72: 1.51 -1.07 2.00; O 123: -2.19 -1.26 -1.33; O 102: -0.43 1.14 2.65; O 108: 2.66 -1.48 -1.04; Zn 70: 2.05 -2.40 0.69; Ga 43: 1.55 -1.74 -2.53; Zn 48: -3.02 -1.24 0.39; O 148: 2.86 2.22 -2.22; In 3: -1.12 -3.06 -0.87; Zn 53: -0.63 3.50 -1.49; O 89: -0.44 2.30 -3.24; O 143: -3.33 0.62 1.26; O 101: 0.58 -3.56 0.30; Ga 39: -2.24 1.44 2.63; O 125: -2.14 -2.96 1.00; In 11: 1.60 1.72 -3.85; Ga 42: -3.08 2.29 0.25; O 110: 0.20 -2.95 -2.50", "nuclei": [{"nucleus": "²H of atom 167", "is": "an H on metal", "neighbours_(and_how_many_O_each_metal_has)": "Ga at 1.59 Å (3 O), In at 2.33 Å (5 O); nearest O at 2.60 and 2.71 Å", "C_Q_MHz": {"r²SCAN": 0.079, "LAK": 0.082, "HSE06": 0.08}, "η": {"r²SCAN": 0.03, "LAK": 0.03, "HSE06": 0.03}}, {"nucleus": "¹⁷O of atom 161", "is": "the most changed O within 4 Å", "neighbours_(and_how_many_O_each_metal_has)": "Ga at 1.88 Å (4 O), In at 2.12 Å (5 O), In at 2.20 Å (5 O), In at 2.51 Å (5 O)", "from_the_defect_Å": 2.2, "in_the_perfect_film": "Ga at 1.82 Å (4 O), In at 2.10 Å (5 O), In at 2.13 Å (6 O)", "moved_from_there_Å": 0.6, "in_the_perfect_film_in_r²SCAN": {"C_Q_MHz": 4.55, "η": 0.63}, "C_Q_MHz": {"r²SCAN": 2.81, "LAK": 2.53, "HSE06": 2.98}, "η": {"r²SCAN": 0.3, "LAK": 0.33, "HSE06": 0.29}}, {"nucleus": "⁷¹Ga of atom 40", "is": "the nearest metal to an H on metal", "neighbours": "O at 1.82, 1.83 and 1.89 Å; H at 1.59 Å; nearest metal In at 3.19 Å", "from_the_defect_Å": 1.59, "in_the_perfect_film": "O at 1.82, 1.82, 1.83 and 1.88 Å; nearest metal In at 2.92 Å", "moved_from_there_Å": 0.17, "in_the_perfect_film_in_r²SCAN": {"C_Q_MHz": 13.3, "η": 0.66}, "C_Q_MHz": {"r²SCAN": 12.2, "LAK": 12.2, "HSE06": 12.9}, "η": {"r²SCAN": 0.34, "LAK": 0.3, "HSE06": 0.31}}], "other_atoms_within_4_Å": {"columns": "the atom (and its neighbours), its distance from the defect in Å, C_Q in MHz in the perfect film in r²SCAN, the same here in r²SCAN, LAK and HSE06, and η here in r²SCAN", "rows": ["O 130 (InGa2) 2.28 5.42 6.47 6.04 6.72 0.42", "In 14 (5 O and 1 H, was 6 O) 2.28 212 -164 -163 -174 0.94", "In 15 (5 O) 2.36 178 -212 -209 -222 0.45", "O 86 (InGaZn) 2.58 5.26 5.28 4.94 5.47 0.42", "O 72 (InGaZn) 2.72 5.57 5.11 4.62 5.35 0.26", "O 123 (In2GaZn) 2.86 -1.05 1.03 0.91 1.16 0.77", "O 102 (Ga2Zn) 2.92 5.87 5.69 5.23 5.86 0.59", "O 108 (In2GaZn) 2.95 -2.39 2.51 2.34 2.64 0.94", "Zn 70 (4 O) 3.23 19.0 21.4 21.7 21.8 0.60", "Ga 43 (4 O) 3.25 -8.9 -14.3 -14.2 -14.9 0.95", "Zn 48 (4 O) 3.29 34.1 33.7 34.2 34.1 0.88", "O 148 (In3) 3.38 5.89 5.64 5.25 5.87 0.33", "In 3 (5 O) 3.38 160 162 159 171 0.80", "Zn 53 (4 O) 3.40 43.9 43.5 44.3 44.0 0.43", "O 89 (In2GaZn) 3.50 4.18 3.71 3.54 3.84 0.96", "O 143 (Ga3Zn) 3.61 -1.60 -1.82 -1.71 -1.92 0.77", "O 101 (InZn3) 3.62 2.94 3.12 2.98 3.21 0.51", "Ga 39 (4 O) 3.75 23.7 24.9 25.0 25.8 0.36", "O 125 (In2Zn2) 3.78 4.31 4.34 3.86 4.63 0.33", "In 11 (5 O) 3.78 197 291 285 309 0.51", "Ga 42 (4 O) 3.85 26.9 24.2 24.2 25.0 0.56", "O 110 (In2Ga) 3.87 5.24 5.02 4.57 5.26 0.81"]}, "run_times": ["r²SCAN ground state, with core levels and field gradients, in VASP, 2 runs (168 atoms): 542 to 914 s each on 16 vCPUs (AMD EPYC, Intel Xeon).", "LAK ground state, with core levels and field gradients, in VASP (168 atoms): 882 s on 16 vCPUs (AMD EPYC).", "HSE06 ground state, with core levels and field gradients, in VASP (168 atoms): 4,598 s on 16 vCPUs (Intel Xeon)."]}